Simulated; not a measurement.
{"material": "amorphous Zr₆₃Ta₃₇", "nominal_atomic_percent": {"Ta": 37.0, "Zr": 63.0}, "how_its_cells_were_made": "The learned potential PET-MAD-S 1.6 cooled 6 melts of about 100 atoms (starting temperature 2300 to 2500 K) at 18 to 19 K/ps, with its pressure corrected to DFT's, to 45% of their starting temperature, and then to 300 K in a few ps. VASP, in r²SCAN at one k-point, without spin, then relaxed each glass's atoms and volume at 0 K. So fast a quench leaves more disorder than a real glass has, and the composition may really crystallise or unmix.", "cell": "Number 3 of 6. One cell's values scatter about the glass's.", "atoms_in_the_cell": {"Ta": 36, "Zr": 62}, "structure": {"method": "A learned potential's quench, relaxed in r²SCAN by VASP.", "cubic_cell_side_angstrom": 12.8, "positions_angstrom": {"Ta": [[0.66, 6.03, 6.48], [6.37, 3.65, 0.12], [9.92, 12.36, 4.82], [8.82, 0.1, 11.0], [9.84, 10.05, 6.4], [11.67, 12.33, 10.2], [4.6, 10.63, 10.94], [11.46, 6.68, 2.4], [9.51, 8.17, 10.79], [1.56, 11.73, 2.65], [5.61, 6.98, 7.13], [8.08, 1.58, 0.89], [11.02, 7.39, 5.17], [0.77, 1.26, 1.31], [9.55, 10.53, 9.47], [5.07, 8.8, 0.29], [4.59, 4.54, 2.76], [7.26, 0.67, 3.47], [6.06, 6.17, 4.5], [6.69, 11.89, 9.38], [6.42, 1.85, 9.62], [10.34, 10.72, 12.26], [0.75, 3.32, 5.77], [9.82, 9.4, 3.6], [5.18, 9.34, 5.63], [4.56, 11.61, 7.44], [9.15, 8.34, 1.0], [8.83, 6.66, 3.33], [5.55, 2.83, 4.74], [11.63, 12.14, 2.28], [6.02, 4.02, 7.25], [3.97, 0.31, 9.74], [7.98, 8.13, 5.63], [0.31, 11.76, 12.54], [8.57, 2.96, 11.36], [2.14, 5.05, 11.02]], "Zr": [[6.25, 0.86, 6.82], [10.57, 7.92, 8.05], [2.24, 9.69, 0.48], [4.01, 2.66, 11.4], [0.79, 3.81, 8.8], [3.0, 7.6, 5.64], [12.04, 9.43, 1.38], [5.99, 4.68, 10.04], [12.42, 3.96, 12.15], [1.75, 11.24, 9.89], [3.51, 9.87, 3.24], [2.51, 8.14, 10.99], [3.62, 3.02, 8.58], [10.19, 5.24, 10.27], [12.31, 10.53, 4.65], [3.27, 1.39, 6.24], [3.5, 4.66, 5.77], [7.57, 3.77, 2.96], [12.58, 3.6, 2.31], [12.31, 9.5, 10.47], [3.2, 6.15, 8.6], [8.78, 11.6, 1.79], [0.26, 0.72, 4.56], [1.13, 0.8, 7.95], [5.55, 11.45, 1.61], [7.48, 10.14, 11.88], [3.6, 9.19, 8.32], [7.98, 6.57, 8.66], [0.55, 8.74, 7.33], [11.55, 6.99, 12.34], [10.18, 1.75, 2.97], [5.61, 7.86, 10.33], [2.22, 10.95, 5.94], [2.55, 2.33, 3.52], [11.16, 1.92, 6.53], [10.94, 1.22, 12.7], [11.09, 2.27, 9.69], [0.87, 8.27, 3.58], [11.98, 11.42, 7.53], [2.5, 3.65, 0.82], [4.48, 12.41, 4.3], [1.35, 5.42, 3.73], [3.13, 12.69, 0.11], [3.8, 7.25, 2.53], [7.77, 6.23, 11.88], [8.46, 2.22, 5.57], [6.06, 0.38, 12.02], [7.34, 11.13, 5.23], [8.57, 3.22, 8.45], [9.69, 4.6, 0.97], [6.85, 9.05, 2.93], [0.16, 6.58, 9.57], [6.57, 6.4, 1.58], [1.18, 1.51, 10.97], [9.17, 0.04, 7.91], [4.36, 5.93, 12.47], [7.03, 9.48, 8.11], [8.38, 5.25, 5.89], [1.36, 6.47, 0.77], [5.04, 1.79, 1.89], [10.96, 4.5, 4.42], [11.07, 4.93, 7.42]]}}, "density": {"method": "The volume that VASP's r²SCAN gave after the learned potential's quench.", "known_error": "Against 31 measured amorphous metals it was 3% high on average, and its root-mean-square error in a change was 9%.", "g_per_cm3": 9.64}, "resistivity": {"method": "Calculated by the Kubo–Greenwood formula, in r²SCAN without spin, by our plane-wave PAW DFT code, at 500 eV on a shifted 3×3×3 mesh. The formula's delta function is broadened to a half-width of 0.1 eV at 1/e of its height. The conductivity is averaged over the axes. The structure is VASP's relaxed one, with no thermal motion, so the temperature enters only by the Fermi function. Spin–orbit coupling, localisation beyond the cell, and a real sample's impurities, voids and surfaces are left out.", "known_error": "It narrowly missed our bar on 93 measured amorphous metals with under 40% of Mn, Fe and Co. It was about 10% low on average, and the root-mean-square error of the logarithm was 26% (32% among films), against 53% for one constant. By a split made afterwards, the 71 that are based on transition metals give 21% against 28%, with 83% of clearly different pairs in the right order, where our bar is 85%. All ten that measure over 300 µΩ cm came out at 0.4 to 0.7 of that. Only one of the 93 held nitrogen, and none was a boride or phosphide of an early transition metal.", "cautions": ["Some of these results are doubtful; see the notes after them."], "at_300_k_microohm_cm": 132.0, "at_other_broadenings_microohm_cm": {"0.05 eV": 135.0, "0.2 eV": 129.0, "0.4 eV": 126.0}, "notes_on_the_results": {"cautions": ["In this cell, Bragg reflections are stronger than in most of our glasses, and such partial order can lower the resistivity.", "Among the checked alloys that were calculated at 100 to 200 µΩ cm, one constant did as well as this method (22%), so a small difference from another such alloy may not be real."]}}, "density_of_states": {"method": "Our sums over the same levels, in r²SCAN without spin, by our plane-wave PAW DFT code, each broadened by exp(−x²/s²) with s = 0.15 eV, and counting both spins.", "known_error": "It wasn't checked against measurements. A measured Sommerfeld coefficient is larger than the bare one, by the electrons' coupling to vibrations and spins.", "at_the_fermi_level_per_ev_and_atom": 1.1}, "run_times": ["r²SCAN ground state and Kubo–Greenwood sums in our DFT code (98 atoms): 454 s on 16 vCPUs (AMD EPYC)."]}